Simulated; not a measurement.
{"formula": "SrAl2H2", "space_group": "P-3m1", "property": "relaxed structure and formation energy", "method": {"name": "r²SCAN", "program": "dft", "known_error": "On compounds other than oxides and halides in our tests, it missed measured formation enthalpies by 0.06 eV per atom and volumes by 1.6% on average. Its competing phases and elements may have used one too. Put on one zero, their energies agreed within 0.13 meV per atom in nine of ten, but about one magnetic run in fifty ended in another state."}, "notes": ["A learned potential took the relaxation's first steps, and DFT finished it. No distortion of lower symmetry was looked for, except any that an order of spins or orbitals brings, so the crystal may be unstable against one.", "The hull is built from a list of measured and predicted phases of these elements, in the same method. Most of those were relaxed by a learned potential and then loosely by DFT, which in a few left the potential's cell as it was.", "The states at the Fermi level are averaged over about 0.1 eV.", "The formation energy leaves out zero-point energy, which matters with so much hydrogen.", "The formation energy is relative to fcc Sr (ferromagnetic in r²SCAN, unlike the real metal; the moments lower that metal by about 8 meV per Sr atom), fcc Al and H₂ molecules.", "Our list of phases has no other structure of this formula, so none was compared."], "values": {"formation_energy_eV_per_atom": -0.372, "energy_above_hull_meV_per_atom": 29, "cohesive_energy_eV_per_atom": 3.1, "band_gap_eV": 0.0, "states_at_fermi_level_per_eV_per_atom": 0.05, "unenhanced_sommerfeld_coefficient_mJ_per_K2_per_mol_of_atoms": 0.11, "density_g_per_cm3": 2.82, "volume_Å3_per_atom": 16.88, "magnetic_order": "none", "dimensions_of_bonding": 3, "is_polar": false, "nearest_neighbours_Å": {"Al–H": 1.7, "Sr–H": 2.66}, "neighbours": {"Sr": "6 H at 2.66 Å and 6 Al at 3.41 Å", "Al": "1 H at 1.70 Å, 3 Al at 2.64 Å and 3 Sr at 3.41 Å", "H": "1 Al at 1.70 Å and 3 Sr at 2.66 Å"}, "lowest_mixture_of_other_formulas": [{"formula": "Sr2AlH7", "space_group": "C2/c", "share_of_atoms": 0.571, "formation_energy_eV_per_atom": -0.506, "structure_is_from": "the Materials Project"}, {"formula": "SrAl4", "space_group": "I4/mmm", "share_of_atoms": 0.429, "formation_energy_eV_per_atom": -0.26, "structure_is_from": "the Materials Project"}], "energy_above_that_mixture_meV_per_atom": 29}, "measured": ["Measured at an unlisted temperature: a = 4.525 Å and c = 4.721 Å (Gingl et al., Journal of Alloys and Compounds 306, 127, 2000; COD 1521079). That crystal had deuterium in place of hydrogen. The relaxed volume is 0.8% larger. In the measured cell, the relaxed fractional coordinates put every atom within 0.03 Å of its measured place.", "Measured: volume 16.75 Å³/atom (diffraction)."], "structure": {"cell": {"a": 4.52, "c": 4.77}, "sites": [["Sr", "1a", 0, 0, 0], ["Al", "2d", "1/3", "2/3", 0.4592], ["H", "2d", "1/3", "2/3", 0.1031]], "relaxed_in": "r²SCAN", "before_relaxation": {"source": "a measured one, of the deuterated compound, from the Crystallography Open Database", "space_group": "P-3m1", "cell": {"a": 4.525, "c": 4.721}, "sites": [["Sr", "1a", 0, 0, 0], ["Al", "2d", "1/3", "2/3", 0.4589], ["H", "2d", "1/3", "2/3", 0.0976]]}}, "notes_on_the_results": {"notes": ["Through its 6 H, Sr shares edges with 6 Sr. That count leaves out Al.", "The relaxed crystal is itself among the listed phases, one from the Materials Project, and the Materials Project or the COD lists a sample in its space group.", "No moments survive from a start with parallel spins.", "It has no gap, as the valence and conduction bands overlap, by at least 0.45 eV."]}, "run_times": {"relaxation_and_ground_state": ["r²SCAN single point, 4 runs (5 atoms): from 3 s (486 k-points, light settings) to 5 s (5×5×5 k-mesh, spin-polarised) on 4 vCPUs, summing to 16 s.", "r²SCAN relaxation (5 atoms, 486 k-points, 5 steps): 4 s on 4 vCPUs (Intel Xeon 6975P-C).", "r²SCAN single point with band energies, 3 runs (5 atoms, 600 k-points): from 3 s (bands at 27 k-points) to 9 s (bands at 1,000 k-points) on 4 vCPUs (AMD EPYC), summing to 17 s.", "Together these used 2.5 vCPU-minutes."]}}